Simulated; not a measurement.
{"formula": "K3Pr2SmO6", "space_group": "C2/m", "property": "effective masses", "method": {"name": "r²SCAN without spin–orbit coupling or phonons, as the bare bands' conductivity masses, averaged over each edge's carriers at 300 K", "program": "Our DFT code and BoltzTraP2 26.3.1"}, "notes": ["A carrier's mass is the harmonic mean over directions.", "The distance to the next band is the least at one k-point, among the states within 0.1 eV of the edge.", "Real 4f levels, which are left out, can lie within the gap, and then take the place of a band edge.", "Coordinates of k are in the reciprocal axes of the conventional cell.", "The remaining notes are on the crystal's structure and ground state.", "Pr and Sm are calculated as trivalent, with their 4f electrons held in the core, so those moments and levels are left out. Their PAW files are pslibrary's, regenerated with an added f projector that was set by agreement with VASP.", "Pr's filled 4f level can really lie above the anions' bands, and narrow the gap greatly. Sm's empty 4f level may really lie below the conduction band, and narrow the gap.", "The gap in r²SCAN is usually too narrow, unless a real 4f level lies inside it."], "caution": "Some of these results are doubtful; see the notes after them.", "values": {"electron_mass_mₑ": 0.71, "electron_masses_by_direction_mₑ": {"at 8° from [101]": 0.7, "along b": 0.71, "at 11° from [10−1]": 0.72}, "electron_density_of_states_mass_mₑ": 1.5, "effective_density_of_conduction_states_at_300_K_per_cm3": 4.6e+19, "conduction_bottom_at": "zone-boundary point k = (0, 1, 0)", "distance_to_the_next_conduction_band_eV": 0.62, "hole_mass_mₑ": 3.5, "hole_masses_by_direction_mₑ": {"at 3° from a": 2.5, "along b": 2.7, "at 3° from the normal to the ab plane": 9.8}, "hole_density_of_states_mass_mₑ": 7.2, "effective_density_of_valence_states_at_300_K_per_cm3": 4.8e+20, "valence_top_at": "Γ", "distance_to_the_next_valence_band_eV": 0.0}, "structure": {"cell": {"a": 6.285, "b": 10.886, "c": 6.587, "beta": 108.53}, "sites": [["K", "2a", 0, 0, 0], ["K", "4g", 0, 0.3348, 0], ["Pr", "4h", 0, 0.1667, 0.5], ["Sm", "2d", 0, 0.5, 0.5], ["O", "4i", 0.2377, 0, 0.6929], ["O", "8j", 0.2277, 0.3367, 0.6934]], "relaxed_in": "r²SCAN", "starting_structure": "a calculated one from the Alexandria database"}, "ground_state": {"method": "r²SCAN", "program": "our DFT code", "energy_above_hull_meV_per_atom": 2, "magnetic_order_without_4f_moments": "none"}, "notes_on_the_results": {"notes": ["Two bands meet at the valence top, to within 5 meV.", "The interpolation failed our checks on a uniform k-mesh of 294 points, so these masses are from one of 800, with any finer points near the band edges."], "on_the_method": {"known_error": "We have no test on bands as narrow as its holes', whose masses depend strongly on the functional, and whose real carriers often hop as small polarons."}}, "run_times": {"this_property": ["Our DFT code, r²SCAN single point with band energies, 10 runs (12 atoms, 45 k-points): from 10 s (bands at 256 k-points) to 29 s (bands at 752 k-points) on 16 vCPUs (Intel Xeon), summing to 3.2 min.", "BoltzTraP2, band interpolation and Boltzmann transport (12 atoms, 9 bands, 587 irreducible k-points): 7 s on 4 vCPUs (AMD EPYC).", "BoltzTraP2, band interpolation and Boltzmann transport (12 atoms, 9 bands, 1,726 irreducible k-points): 35 s on 32 vCPUs (Intel Xeon).", "Together these used 70 vCPU-minutes."]}}